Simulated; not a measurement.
{"formula": "Sr2GaGeP", "space_group": "P2_1/m", "property": "band gap under pressure", "method": {"name": "r²SCAN+rVV10, from cells of slightly less and more volume with the shape and atoms relaxed, at 0 K", "program": "dft", "known_error": "In our tests of r²SCAN on nine mostly stiff crystals without moments, the gap's dE/d ln V was on average 1.0 eV from the measured one and its dE/dP 7 meV per GPa, though a soft crystal's error per GPa can be many times that."}, "caution": "The crystal's structure or ground state is in some doubt; see the notes after the results.", "values": {"gap_slope_with_pressure_meV_per_GPa": -39.7, "gap_slope_with_log_volume_eV": 1.56, "least_direct_gap_slope_with_log_volume_eV": 1.53, "hydrostatic_bulk_modulus_GPa": 39.3}, "structure": {"cell": {"a": 7.449, "b": 4.237, "c": 9.319, "beta": 107.41}, "sites": [["Sr", "2e", 0.1858, 0.25, 0.4024], ["Sr", "2e", 0.2316, 0.25, 0.9653], ["Ga", "2e", 0.5038, 0.25, 0.7346], ["Ge", "2e", 0.6855, 0.25, 0.301], ["P", "2e", 0.8239, 0.25, 0.8232]], "relaxed_in": "r²SCAN+rVV10", "starting_structure": "a calculated one, made by putting other elements into a structure from the Materials Project or the Crystallography Open Database and relaxing it with the learned potential PET-OMat"}, "ground_state": {"method": "r²SCAN+rVV10", "program": "dft", "energy_above_hull_meV_per_atom": 47, "band_gap_eV": 0.12, "magnetic_order": "none"}, "notes_on_the_results": {"notes": ["With 1% less and more volume (steps of 0.01 in ln V), and the shape and atoms relaxed, the pressure changes by +0.40 and −0.38 GPa, which is a bulk modulus of 39.3 GPa. Each 1% of volume changes a by 0.39%, b by 0.22% and c by 0.43%, and the angles too.", "The r²SCAN+rVV10 gap changes by −15 meV when squeezed and by +16 meV when stretched, so dE/d ln V is 1.56 eV and dE/dP is −39.7 meV per GPa.", "The least direct gap changes by −16 meV when squeezed and by +15 meV when stretched, so its dE/d ln V is 1.53 eV and its dE/dP is −39.0 meV per GPa.", "The remaining notes are on the crystal's structure and ground state.", "In r²SCAN+rVV10, a gap as narrow as this crystal's is often half the real one, or less."]}, "run_times": {"this_property": ["r²SCAN+rVV10 relaxation in a fixed cell, 9 runs (10 atoms, 144 k-points): from 8 s (1 step) to 20 s (5 steps) on 16 vCPUs (AMD EPYC), summing to 2.2 min.", "r²SCAN+rVV10 single point with band energies, 3 runs (10 atoms, 90 k-points): from 11 s (bands at 143 k-points) to 12 s (bands at 120 k-points) on 16 vCPUs (AMD EPYC), summing to 35 s.", "Together these used 45 vCPU-minutes."]}}